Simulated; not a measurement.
{"formula": "Rb2BaUTe4", "space_group": "P2/m", "property": "band gap", "method": {"name": "HSE06, without phonons or spin–orbit coupling", "program": "dft", "known_error": "We have no test on such magnets, and in our tests on four magnetic dioxides of actinides HSE06 missed the measured gap by 0.3 eV on average."}, "notes": ["Whether the gap is direct is judged in the zone of the magnetic cell, which is twice as large as the crystal's primitive cell and folds its bands.", "Spin–orbit coupling, which is left out, splits the 5f bands of uranium, and may change this gap markedly.", "HSE06 with spin–orbit coupling isn't set up here for magnets.", "The remaining notes are on the crystal's structure and ground state.", "A partly filled 5f shell has several states in r²SCAN, and a calculation can end in one that is up to 0.1 eV per atom above the lowest, with another gap and another ranking of the magnetic orders.", "The ground state's moments on uranium are the spins alone, without the orbital moments that spin–orbit coupling brings. The real moments on uranium, and their order, may be quite different, or they may vanish.", "Spin–orbit coupling, which is left out, splits the 5f bands of uranium, and may change the band gap markedly.", "r²SCAN+rVV10 can choose the wrong magnetic order, or give one to a crystal that really has none."], "values": {"band_gap_eV": 1.61, "gap_type": "indirect", "least_direct_gap_eV": 1.85, "band_gap_with_spin_orbit_eV": null}, "structure": {"cell": {"a": 8.372, "b": 4.746, "c": 8.784, "beta": 107.77}, "sites": [["Rb", "1a", 0, 0, 0], ["Rb", "1e", 0.5, 0.5, 0], ["Ba", "1f", 0, 0.5, 0.5], ["U", "1g", 0.5, 0, 0.5], ["Te", "2m", 0.2731, 0, 0.7121], ["Te", "2n", 0.2903, 0.5, 0.296]], "relaxed_in": "r²SCAN+rVV10", "starting_structure": "a calculated one from the Alexandria database"}, "ground_state": {"method": "r²SCAN+rVV10", "program": "dft", "energy_above_hull_meV_per_atom": 15, "band_gap_eV": 0.45, "magnetic_order": "antiferromagnetic"}, "run_times": {"this_property": ["HSE06 single point with band energies, 2 runs (16 atoms, 15 k-points, bands at 8 k-points, spin-polarised): 18 to 55 min each on 32 vCPUs (Intel Xeon).", "PBEsol+U single point, 2 runs (16 atoms, 6 k-points, spin-polarised): 46 s to 4.0 min each on 4 vCPUs (Intel Xeon).", "PBEsol+U search for the lowest filling of the orbitals (16 atoms, 6 k-points, spin-polarised, light settings): 13 min on 4 vCPUs (Intel Xeon).", "Together these used 40 vCPU-hours."]}}